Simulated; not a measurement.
{"formula": "InSe", "space_group": "R3m", "property": "a dopant's or impurity's charge states, levels and formation energy", "of": {"defect": "interstitial Mo"}, "series": ["Guests between the atoms in InSe (R3m)", "Mo between the atoms in different crystals"], "results": {"r²SCAN+rVV10": {"method": {"name": "r²SCAN+rVV10 supercell at one k-point, searched from several starting structures in PBEsol, corrected for its size, and set against HSE06's band edges, with the energies of the states that are stable or nearly so from a larger supercell of 128 atoms at four k-points", "program": "VASP 6.6.1 for the supercells and the alignment of the band edges, and our DFT code for the host's permittivities, gap in HSE06 and competing phases, with our own scripts for the search, the relaxations and the size correction", "known_error": "As it's run here, against 10 measured levels of interstitials (all in Si or Ge), this method was 0.08 eV off on average, or 7% of the gap (18% at worst), where guessing mid-gap is 27% off. Any that it didn't find in the gap (2) count as at its edge. That passed our mark. As it's run here, against 33 measured levels of 4d and 5d metals on a site (21 in Si or Ge), this method was 0.18 eV off on average, or 14% of the gap (35% at worst), and mostly too high, where guessing mid-gap is 26% off. Any that it didn't find in the gap (5) count as at its edge. That passed our mark. The tests of the method as it's run here weren't blind: the calculation, and our rules for which values count, were refined after results on those cases had been seen, though nothing was fitted to them. Formation energies were checked only for 8 interstitial 3d metals in Si, and were 0.43 eV (16%) from measured ones on average, and mostly too low.", "formation_energies": "They are VASP's, all lowered by 0.07 eV, which is our DFT code's difference from it on single points at a charge of +2, each with its own elements. That is because VASP's PAW files here are lighter."}, "values": {"host_band_gap_in_HSE06_eV": 1.16, "stable_charges": null, "transition_levels": [{"charges": "+3/+2", "above_valence_band_eV": 0.29, "below_conduction_band_eV": 0.86}, {"charges": "+2/+1", "above_valence_band_eV": 0.68, "below_conduction_band_eV": 0.47}, {"charges": "+1/0", "above_valence_band_eV": null, "below_conduction_band_eV": null}], "formation_energy_with_fermi_level_at_valence_band_top_eV": {"+3": 1.64, "+2": 1.93, "+1": 2.62, "0": null}, "formation_energy_with_fermi_level_in_mid_gap_eV": 3.09, "growth_for_these_energies": {"favours_the_defect": "most", "chemical_potentials_from_elements_at_0_K_eV": {"Mo": 0.0}, "in_equilibrium_with": ["elemental Mo"]}, "unpaired_electrons": {"+3": 3, "+2": 4, "+1": 5}}, "bader_charges": {"method": "Bader's partition of r²SCAN+rVV10's density in our DFT code, on VASP's structures and spins, in units of e. They are usually much smaller than formal charges.", "by_the_cell's_charge": {"+3": {"guest": 1.28, "nearest_neighbours": [{"element": "In", "count": 1, "mean_charge": 0.7, "in_the_perfect_crystal": 0.77}, {"element": "Se", "count": 6, "mean_charge": -0.81, "in_the_perfect_crystal": -0.77}]}, "+2": {"guest": 1.14, "nearest_neighbours": [{"element": "In", "count": 1, "mean_charge": 0.7, "in_the_perfect_crystal": 0.77}, {"element": "Se", "count": 6, "mean_charge": -0.83, "in_the_perfect_crystal": -0.77}]}, "+1": {"guest": 0.99, "nearest_neighbours": [{"element": "In", "count": 1, "mean_charge": 0.69, "in_the_perfect_crystal": 0.77}, {"element": "Se", "count": 6, "mean_charge": -0.83, "in_the_perfect_crystal": -0.77}]}, "−1": {"guest": -0.05, "nearest_neighbours": [{"element": "In", "count": 6, "mean_charge": 0.69, "in_the_perfect_crystal": 0.77}, {"element": "Se", "count": 2, "mean_charge": -0.76, "in_the_perfect_crystal": -0.77}]}}}, "second_code": {"method": "Our DFT code repeated the stable states in r²SCAN+rVV10 as single points on VASP's structures and spins, with its own PAW files and its own energies of the elements. It then searched each for a lower electronic state, with the spin free and the atoms held. The structures, the band edges, any change in a larger supercell and any hydrogen-like estimate are taken from the first calculation, so those aren't checked.", "levels_above_valence_band": {"(+3/+2)": {"VASP_eV": 0.29, "dft_eV": 0.31, "difference_as_percent_of_the_gap": 1.6}, "(+2/+1)": {"VASP_eV": 0.68, "dft_eV": 0.7, "difference_as_percent_of_the_gap": 1.8}}, "formation_energy_from_the_elements_in_mid_gap": {"VASP_eV": 3.15, "dft_eV": 3.09, "difference_as_percent": -2.1}, "search_by_charge": {"+3": "It found no state more than 0.05 eV lower.", "+2": "It found no state more than 0.05 eV lower.", "+1": "It found no state more than 0.05 eV lower.", "−1": "It found no state more than 0.05 eV lower."}}}, "HSE06": {"method": {"name": "HSE06 supercell at one k-point, with the atoms relaxed from where r²SCAN+rVV10 left them after a search in PBEsol, and corrected for its size, with r²SCAN+rVV10's changes of energy in a larger supercell of 128 atoms at four k-points", "program": "Our DFT code, after the semilocal runs in VASP 6.6.1, with our own scripts for the search, the relaxations and the size correction", "known_error": "As it's run here, against 9 measured levels of interstitials (all in Si or Ge), this method was 0.13 eV off on average, or 12% of the gap (28% at worst), where guessing mid-gap is 26% off. Any that it didn't find in the gap (2) count as at its edge. That missed our pass mark, since it lacked over a fifth of the levels. It gave no value for 1 more. As it's run here, against 33 measured levels of 4d and 5d metals on a site (21 in Si or Ge), this method was 0.12 eV off on average, or 10% of the gap (32% at worst), and mostly too high, where guessing mid-gap is 26% off. Any that it didn't find in the gap (6) count as at its edge. That passed our mark. The tests of the method as it's run here weren't blind: the calculation, and our rules for which values count, were refined after results on those cases had been seen, though nothing was fitted to them."}, "values": {"host_band_gap_eV": 1.15, "stable_charges": null, "transition_levels": [{"charges": "+3/+2", "above_valence_band_eV": 0.25, "below_conduction_band_eV": 0.9}, {"charges": "+2/+1", "above_valence_band_eV": 0.75, "below_conduction_band_eV": 0.39}, {"charges": "+1/-1", "above_valence_band_eV": null, "below_conduction_band_eV": null}], "capture_of_a_carrier": {"check_of_the_relaxation_energy": {"method": "r²SCAN+rVV10 in VASP, on its own structures, corrected for each cell's size", "in_the_first_supercell_at_one_k_point_eV": 0.12, "in_128_atoms_with_four_k_points_eV": 0.16}, "charge_before": 1, "captures": "hole", "zero_phonon_line_eV": 0.75, "relaxation_energy_eV": 0.17, "mean_phonon_energy_meV": 17, "huang_rhys_factor": 9.8, "classical_barrier_to_nonradiative_capture_eV": 0.5, "emission_peak_if_radiative_eV": 0.58, "emission_width_at_300_K_eV": 0.23}}}, "DD-RSH-CAM": {"method": {"name": "DD-RSH-CAM supercell at one k-point, with the atoms relaxed from where r²SCAN+rVV10 left them after a search in PBEsol, and corrected for its size, with r²SCAN+rVV10's changes of energy in a larger supercell of 128 atoms at four k-points", "program": "Our DFT code, after the semilocal runs in VASP 6.6.1, with our own scripts for the search, the relaxations and the size correction", "known_error": "As it's run here, against 9 measured levels of interstitials (all in Si or Ge), this method was 0.23 eV off on average, or 20% of the gap (54% at worst), and mostly too high, where guessing mid-gap is 26% off. Any that it didn't find in the gap (2) count as at its edge. That missed our pass mark, since it lacked over a fifth of the levels. It gave no value for 1 more. As it's run here, against 31 measured levels of 4d and 5d metals on a site (21 in Si or Ge), this method was 0.17 eV off on average, or 13% of the gap (32% at worst), and mostly too high, where guessing mid-gap is 25% off. Any that it didn't find in the gap (6) count as at its edge. That passed our mark. It gave no value for 2 more. The tests of the method as it's run here weren't blind: the calculation, and our rules for which values count, were refined after results on those cases had been seen, though nothing was fitted to them."}, "values": {"host_band_gap_eV": 1.45, "stable_charges": [3, 2, 1, 0], "further_charges_may_be_stable": true, "transition_levels": [{"charges": "+3/+2", "above_valence_band_eV": 0.29, "below_conduction_band_eV": 1.15}, {"charges": "+2/+1", "above_valence_band_eV": 0.86, "below_conduction_band_eV": 0.58}, {"charges": "+1/0", "above_valence_band_eV": null, "below_conduction_band_eV": null}], "capture_of_a_carrier": {"check_of_the_relaxation_energy": {"method": "r²SCAN+rVV10 in VASP, on its own structures, corrected for each cell's size", "in_the_first_supercell_at_one_k_point_eV": 0.12, "in_128_atoms_with_four_k_points_eV": 0.16}, "charge_before": 1, "captures": "hole", "zero_phonon_line_eV": 0.86, "relaxation_energy_eV": 0.22, "mean_phonon_energy_meV": 18, "huang_rhys_factor": 11.9, "classical_barrier_to_nonradiative_capture_eV": 0.48, "emission_peak_if_radiative_eV": 0.65, "emission_width_at_300_K_eV": 0.25}}}}, "formation_energy_from_the_elements_in_mid_gap": {"about": "The guest comes from its element at 0 K, and any atom that it replaces returns to its own, so no compound limits their chemical potentials. The Fermi level is in the middle of HSE06's gap, and each method has its own lowest charge there. The elements have r²SCAN's structures and magnetic orders in each method, but for weak moments and moves worth under 0.05 eV, and any change that r²SCAN found in a larger supercell is added in each. Unless it's noted otherwise, the r²SCAN and rev-vdW-DF2 values are VASP's, shifted by our DFT code's difference from it on single points in r²SCAN. The HSE06 value comes from the same code and supercells as its levels, with no dispersion forces. The rev-vdW-DF2 value comes from single points in VASP on r²SCAN's structures and spins, at each charge within 0.5 eV of the lowest in r²SCAN. HSE06's and rev-vdW-DF2's formation energies haven't been checked against measurements.", "r²SCAN+rVV10": {"program": "VASP, shifted towards our DFT code", "charge": 2, "energy_eV": 3.09}, "HSE06": {"no_value": "It isn't settled in this method."}, "rev-vdW-DF2": {"program": "VASP, shifted towards our DFT code", "charge": 2, "energy_eV": 3.51}, "agreement": {"on_the_sign": "they agree", "spread_eV": 0.42, "spread_as_percent_of_the_mean_size": 13}}, "explaining_quantities": {"about": "These are for the first supercell, and the charges that came out stable, except those whose energy is only an estimate. Each functional relaxes from the last one's structure, and stops once it's predicted to gain under 8 meV more (16 in r²SCAN, after its first step), so distances may be a few hundredths of an Å off its own minimum, or still the last one's. One k-point can split bonds that should be equal, by as much as 6% for a soft centre in a narrow gap, and so a splitting of that size doesn't show a real distortion. A guest's move off its site may be false too. Orbitals are Kohn–Sham ones at the supercell's one k-point, which misses the band edges, and count from that functional's own valence-band top with no correction for the cell's charge, so they aren't transition levels. The nearest atoms needn't all be bonded.", "host_band_edges_on_r²SCAN+rVV10's_structure_with_the_mean_potentials_aligned": {"r²SCAN+rVV10": {"valence_band_top_eV": 0.0, "conduction_band_bottom_eV": 0.79}, "HSE06": {"valence_band_top_eV": -0.2, "conduction_band_bottom_eV": 0.96}}, "host_static_permittivity_in_r²SCAN_principal_values": [7.6, 10.7, 10.7], "r²SCAN+rVV10": {"moments_and_shares": "within VASP's atomic spheres", "by_charge": {"+3": {"is_settled": false, "nearest_atoms_Å": {"Se": [2.69, 2.69, 2.69, 2.69, 2.72, 2.72], "In": [3.22]}, "largest_move_of_a_host_atom_Å": 0.44, "the_cell's_moment_μB": 3, "moment_on_the_guest_μB": 2.54, "highest_filled_orbital": {"eV": -0.27, "percent_on_the_guest": 2}, "lowest_empty_orbital": {"eV": 0.66, "percent_on_the_guest": 50}}, "+2": {"is_settled": false, "nearest_atoms_Å": {"Se": [2.69, 2.72, 2.73, 2.73, 2.73, 2.74], "In": [3.22]}, "largest_move_of_a_host_atom_Å": 0.42, "the_cell's_moment_μB": 4, "moment_on_the_guest_μB": 3.02, "highest_filled_orbital": {"eV": 0.57, "percent_on_the_guest": 51}, "lowest_empty_orbital": {"eV": 0.93, "percent_on_the_guest": 51}}, "+1": {"is_settled": false, "nearest_atoms_Å": {"Se": [2.71, 2.72, 2.72, 2.75, 2.76, 2.79], "In": [3.19]}, "largest_move_of_a_host_atom_Å": 0.37, "the_cell's_moment_μB": 5, "moment_on_the_guest_μB": 3.39, "highest_filled_orbital": {"eV": 0.89, "percent_on_the_guest": 52}, "lowest_empty_orbital": {"eV": 1.47, "percent_on_the_guest": 10}}, "-1": {"is_settled": false, "nearest_atoms_Å": {"In": [2.71, 2.72, 2.72, 2.72, 2.73, 2.73], "Se": [3.0, 3.01]}, "largest_move_of_a_host_atom_Å": 0.34, "the_cell's_moment_μB": 1, "moment_on_the_guest_μB": 0.67, "highest_filled_orbital": {"eV": 0.63, "percent_on_the_guest": 69}, "lowest_empty_orbital": {"eV": 1.4, "percent_on_the_guest": 56}}}}, "HSE06": {"moments_and_shares": "Hirshfeld's and Voronoi's, in our DFT code", "by_charge": {"+3": {"is_settled": false, "nearest_atoms_Å": {"Se": [2.68, 2.69, 2.69, 2.69, 2.7, 2.71], "In": [3.23]}, "largest_move_of_a_host_atom_Å": 0.45, "the_cell's_moment_μB": 3, "moment_on_the_guest_μB": 2.56, "highest_filled_orbital": {"eV": -0.28, "percent_on_the_guest": 1}, "lowest_empty_orbital": {"eV": 1.07, "percent_on_the_guest": 33}}, "+2": {"is_settled": false, "nearest_atoms_Å": {"Se": [2.69, 2.73, 2.73, 2.74, 2.78, 2.78], "In": [3.23]}, "largest_move_of_a_host_atom_Å": 0.42, "the_cell's_moment_μB": 4, "moment_on_the_guest_μB": 3.13, "highest_filled_orbital": {"eV": 0.43, "percent_on_the_guest": 40}, "lowest_empty_orbital": {"eV": 1.4, "percent_on_the_guest": 34}}, "+1": {"is_settled": false, "nearest_atoms_Å": {"Se": [2.74, 2.74, 2.74, 2.79, 2.79, 2.82], "In": [3.19]}, "largest_move_of_a_host_atom_Å": 0.36, "the_cell's_moment_μB": 5, "moment_on_the_guest_μB": 3.54, "highest_filled_orbital": {"eV": 0.88, "percent_on_the_guest": 39}, "lowest_empty_orbital": {"eV": 1.86, "percent_on_the_guest": 7}}, "-1": {"is_settled": false, "nearest_atoms_Å": {"In": [2.7, 2.71, 2.71, 2.71, 2.72, 2.72], "Se": [3.0, 3.0]}, "largest_move_of_a_host_atom_Å": 0.36, "the_cell's_moment_μB": 1, "moment_on_the_guest_μB": 0.73, "highest_filled_orbital": {"eV": 0.62, "percent_on_the_guest": 51}, "lowest_empty_orbital": {"eV": 1.92, "percent_on_the_guest": 30}}}}, "DD-RSH-CAM": {"moments_and_shares": "Hirshfeld's and Voronoi's, in our DFT code", "by_charge": {"+3": {"nearest_atoms_Å": {"Se": [2.68, 2.68, 2.68, 2.69, 2.7, 2.7], "In": [3.24]}, "largest_move_of_a_host_atom_Å": 0.47, "the_cell's_moment_μB": 3, "moment_on_the_guest_μB": 2.62, "highest_filled_orbital": {"eV": -0.31, "percent_on_the_guest": 1}, "lowest_empty_orbital": {"eV": 1.36, "percent_on_the_guest": 32}}, "+2": {"nearest_atoms_Å": {"Se": [2.69, 2.73, 2.75, 2.75, 2.83, 2.83], "In": [3.24]}, "largest_move_of_a_host_atom_Å": 0.44, "the_cell's_moment_μB": 4, "moment_on_the_guest_μB": 3.26, "highest_filled_orbital": {"eV": 0.14, "percent_on_the_guest": 40}, "lowest_empty_orbital": {"eV": 1.73, "percent_on_the_guest": 32}}, "+1": {"nearest_atoms_Å": {"Se": [2.76, 2.77, 2.78, 2.81, 2.81, 2.85], "In": [3.19]}, "largest_move_of_a_host_atom_Å": 0.36, "the_cell's_moment_μB": 5, "moment_on_the_guest_μB": 3.72, "highest_filled_orbital": {"eV": 0.71, "percent_on_the_guest": 41}, "lowest_empty_orbital": {"eV": 2.16, "percent_on_the_guest": 7}}}}}, "structure": {"host": {"relaxed_in": "r²SCAN+rVV10", "relaxed_by": "our DFT code", "cell": {"a": 4.019, "c": 25.252}, "sites": [["In", "3a", 0, 0, 0], ["In", "3a", 0, 0, 0.1103], ["Se", "3a", 0, 0, 0.2832], ["Se", "3a", 0, 0, 0.4938]], "starting_structure": "a calculated one from the Materials Project"}, "defect_in_r²SCAN+rVV10": {"supercell_vectors_Å": [[-8.038, 2.32, -8.417], [-2.01, -8.122, -8.417], [-10.048, 1.16, 8.417]], "the_16_nearest_atoms_from_the_guest_by_charge_Å": {"+3, not settled": [["Se", 1.85, -1.07, 1.64], ["Se", -1.89, -1.08, 1.58], ["Se", -0.04, 2.19, 1.56], ["Se", 1.87, 1.08, -1.61], ["Se", -1.91, 1.09, -1.6], ["Se", 0.01, -2.23, -1.56], ["In", -0.06, 0.04, 3.22], ["In", -2.06, -1.22, -2.95], ["In", 2.04, -1.22, -2.98], ["In", -0.02, 2.38, -3.0], ["Se", 0.0, 4.6, -1.58], ["Se", 3.99, -2.31, -1.59], ["Se", 4.02, 2.31, 1.53], ["In", 2.05, 3.48, 2.78], ["In", 1.94, -3.56, 2.77], ["Se", -4.03, -2.32, -1.61]], "+2, not settled": [["Se", -1.87, 1.05, -1.63], ["Se", -1.87, -1.1, 1.64], ["Se", 1.94, 1.04, -1.61], ["Se", 0.07, -2.27, -1.52], ["Se", 0.0, 2.2, 1.62], ["Se", 1.9, -1.08, 1.65], ["In", 0.0, 0.04, 3.22], ["In", -1.97, -1.29, -2.94], ["In", 0.05, 2.34, -2.98], ["In", 2.07, -1.28, -2.97], ["Se", 0.06, 4.56, -1.56], ["Se", -3.97, -2.33, -1.58], ["Se", -4.02, 2.31, 1.54], ["In", 2.07, 3.44, 2.83], ["Se", 4.03, -2.36, -1.56], ["In", -4.04, 0.02, 2.82]], "+1, not settled": [["Se", 0.03, 2.18, 1.62], ["Se", 0.07, -2.25, -1.52], ["Se", -1.88, 1.07, -1.65], ["Se", 1.97, 1.07, -1.59], ["Se", -1.87, -1.14, 1.67], ["Se", 1.94, -1.14, 1.64], ["In", 0.04, -0.01, 3.19], ["In", -1.97, -1.27, -2.94], ["In", 0.07, 2.34, -2.97], ["In", 2.09, -1.24, -2.94], ["Se", 0.06, 4.56, -1.54], ["Se", -3.97, 2.26, 1.51], ["Se", -3.93, -2.35, -1.56], ["In", -2.02, 3.45, 2.81], ["In", 2.1, 3.42, 2.83], ["In", -4.01, -0.01, 2.85]], "-1, not settled": [["In", -0.14, -2.23, 1.53], ["In", 1.88, 1.24, -1.53], ["In", -1.97, 1.16, 1.48], ["In", -0.14, -2.25, -1.53], ["In", 1.88, 1.24, 1.54], ["In", -2.0, 1.11, -1.49], ["Se", -0.05, 0.02, -3.0], ["Se", -0.04, 0.04, 3.01], ["In", 3.85, -2.23, -1.38], ["In", 3.85, -2.22, 1.4], ["Se", 3.96, 0.07, -2.69], ["Se", 1.91, -3.47, 2.7], ["Se", 1.92, -3.47, -2.69], ["In", -4.03, -2.22, 1.37], ["Se", 3.97, 0.08, 2.71], ["In", -0.1, 4.62, -1.38]]}}}, "notes": {"on all the methods": ["Charges from +4 to −4 were calculated, in a supercell of 48 atoms whose images lie 11.9 Å apart. There, at one mean-value k-point, away from Γ, VASP relaxed 158 defect structures with PBEsol, and then, with r²SCAN+rVV10, the best at each charge that the defect held. A relaxation stops, often at its first step in the second functional, once it is predicted to gain under 4 meV more in the first or 8 meV in the second (16 after its first step), and that gain is counted. One that runs out of steps may have up to 50 meV left. The size correction (after Kumagai and Oba) uses a static permittivity of 7.6 to 10.7 by axis. Of the structures in PBEsol, 72 began from random places, at charges of +3, +2, +1, 0, −1 and −3, and six of these came to no usable end. Where PBEsol left other forms near the best there, the lowest few were relaxed in r²SCAN+rVV10 too. Last, twelve in PBEsol began from the best structure of a nearby charge, which led to a lower state at a charge of −2. That stage, with its finds carried to nearby charges, lowered the first supercell's own state by 0.30 eV at −1 and 0.66 eV at −2.", "Only its likeliest places and some random ones were calculated, so a lower one may have been missed.", "A guest that takes a host atom's site, and leaves that atom between the others, can count as this defect too, but the search often misses such forms. The values aren't compared with those of the two as separate defects, which may cost less.", "Only the nearest neighbours are listed, so longer bonds may be left out.", "Every value leaves out spin–orbit coupling, which in r²SCAN+rVV10 narrows the host's gap by 0.02 eV (3%).", "The host was relaxed with its symmetry kept. On a coarser k-mesh that both codes took, VASP's gap with the supercell's PAW files differs from our DFT code's in HSE06 by −0.017 eV (−1.5%), and in DD-RSH-CAM by −0.008 eV (−0.5%).", "DD-RSH-CAM's share of exact exchange comes from the electronic permittivity in r²SCAN, and wasn't made self-consistent. Fitted to the screening in the random-phase approximation on r²SCAN's bands, its inverse range is 1.18 Å⁻¹.", "The search can still miss a lower structure. In 91 settled defects of a random sample, twelve further random starting structures at each charge that they held lowered the least energy at some Fermi level by over 0.1 eV in 11, in r²SCAN's first supercell. The median of those falls was 0.4 eV (17% of the gap), and the largest 1.9 eV. Counting unstable charges too, 27 of 424 states fell by over 0.1 eV. This record's values include no such further random structures.", "At a charge of −1, the search's last stage replaced its earlier state, for a gain of under 0.5 eV. That earlier state could still be the lower in a larger supercell or a hybrid.", "To scale any error here, 0.1 eV is 8.7% of this crystal's gap in HSE06. The tests and other runs of ours that the methods' notes cite mostly used earlier builds of the programs."], "on r²SCAN+rVV10": ["Aligned by the mean electrostatic potential, HSE06's valence-band top lies 0.20 eV below r²SCAN+rVV10's, and its conduction-band bottom 0.17 eV above r²SCAN+rVV10's, whose gap is 0.79 eV with the supercell's settings. Unless it is said below, a deep level stays put while those edges move, so its depth changes by that edge's shift.", "With r²SCAN+rVV10, VASP also relaxed the states that are stable or nearly so in a larger supercell, of 128 atoms whose images lie 16.1 Å apart, and corrected them likewise. That changed their energies by −0.15 eV at +3, +0.04 eV at +2, +0.06 eV at +1, +0.02 eV at 0, +0.05 eV at −1 and +0.19 eV at −2. In that cell they and the perfect crystal were last relaxed with four k-points in place of one, which by itself changed their energies by up to 0.03 eV. The results include those changes, while the structures and the relaxation that follows a capture are the first cell's. Any other charge takes the change of the nearest one that was repeated. Counting from the valence-band top, the first cell alone gave (+3/+2) at 0.10 eV; (+2/+1) at 0.67 eV; (+1/−1) unsettled at 1.04 eV. A still larger cell might move (+3/+2) by up to as much again, either way.", "The level (+1/0) isn't given: a further electron may well be held like the one before it, but this method can't show how deeply. Whatever that state's energy, the charges +1 and −1 cross 1.03 eV above the valence-band top and 0.12 eV below the conduction-band bottom, so the donor level is at least that deep.", "At a charge of +3, with three unpaired electrons and 94% of the atoms' spin on one Mo, it has 6 Se at 2.69 to 2.72 Å and 1 In at 3.22 Å. At a charge of +2, with four unpaired electrons and 88% of the atoms' spin on one Mo, it has 6 Se at 2.69 to 2.74 Å and 1 In at 3.22 Å. At a charge of +1, with five unpaired electrons and 83% of the atoms' spin on one Mo, it has 6 Se at 2.71 to 2.79 Å and 1 In at 3.19 Å. At a charge of −1, with one unpaired electron and 85% of the atoms' spin on one Mo, it has 6 In at 2.72 Å and 2 Se at 3.01 Å.", "At a charge of 0 it or the atoms near it can rearrange, but the best such structure that was found misses being stable by 0.19 eV where it comes nearest: it has 4 Se at 2.47 to 2.71 Å and 3 In at 2.75 Å.", "At a charge of +1 the defect can capture a hole from the valence-band top, which frees 0.68 eV. The atoms then move, by 2.6 amu^½ Å in mass-weighted distance, and give 0.12 eV to phonons, so the emission peaks at 0.56 eV. Of that relaxation, 0.07 eV is the correction for the cell's size, mostly for the ions' polarisation beyond it. The motion and its forces are only those within the cell. They relax too little within the cell for the phonons' energy to be told from noise, but by a classical estimate the band is 0.19 eV wide at half its height at 300 K. As it came, that energy is 17 meV, for a Huang–Rhys factor of 7.4, which is only for information. The two states' parabolas cross 0.63 eV up, which is the classical barrier to capture without light. Any error in HSE06's gap passes into these energies. This isn't the light of a transition within Mo's own d or f shells, which wasn't calculated. With so little relaxation the barrier can't be told from noise either. In our tests of an earlier version of this method in GaN, emission peaks were 0.15 to 0.9 eV too low, or 4 to 26% of its gap.", "Where Mo has a partly filled d or f shell, its levels are less sure, since r²SCAN misplaces such a shell. The spin isn't settled, since in the first supercell, with three unpaired electrons the charge of −1 lies only about 0.11 eV higher than with one. That near the valence-band top, and at so high a charge, (+3/+2) may not lie in the gap at all, given the error of the correction for the cell's size.", "These further numbers aren't settled. By r²SCAN+rVV10's own states, at +4, +3, +2, +1, 0, −1, −2, −3 and −4, (+1/0) lies 0.06 eV inside the conduction band.", "Whether a charge more negative than 0 is stable isn't known, since that turns on an energy that this method can't give.", "These numbers aren't settled, and are only for information. The charges that came out stable are +3, +2, +1 and −1. With the Fermi level at the valence-band top, the formation energy came out at 3.75 eV or less at a charge of 0, 4.68 eV at −1, 6.06 eV at −2, 7.82 eV at −3 and 9.93 eV at −4. A bound isn't a run's energy, but that of the next charge with a weakly bound carrier added. Counted from the valence-band top, the runs put the level (+1/−1) at 1.03 eV.", "No formation energy is given at a charge of +4, where the spin that lay lowest in PBEsol had some of its charge in a band, so that the one that was kept may be an excited state.", "The size correction reaches 1.9 eV in the first supercell, so the energy at a charge of +3 is less sure.", "The chemical potentials rest on energies at 0 K in r²SCAN+rVV10, by our DFT code, of the elements, the host and any competing phases, each relaxed within its symmetry and searched for lower magnetic states in small cells. Those phases were picked from lists of known and predicted crystals by earlier calculations and learned potentials' estimates, so one may have been missed. Unmeasured cells that seem to be only the host with a little of the guest weren't counted."], "on HSE06": ["Our DFT code then relaxed the perfect cell and 16 of the defect's structures in HSE06, on the same lattice but without dispersion forces. The perfect cell's atoms moved by up to 0.02 Å, which gained 0.04 eV, and the defect's structures were given the same moves beforehand. The valence-band top and the gap of 1.15 eV are HSE06's by our DFT code for the crystal's own cell, whose atoms were relaxed likewise, but on a k-mesh and with its symmetry kept. That narrowed the gap by 0.01 eV.", "At each structure's end our DFT code searched for a lower electronic state, with the net spin free. The atoms were held in that search, so it can miss a state that is lower only once they have moved. At a charge of +4 it found a state 1.19 eV lower, with a net moment of 2.0 μB, which isn't counted, since a carrier is in a band or a wide orbital there, which gains too much by exchange with itself in so small a cell.", "With r²SCAN+rVV10, VASP also relaxed the states that are stable or nearly so in a larger supercell, of 128 atoms whose images lie 16.1 Å apart, and corrected them likewise. That changed their energies by −0.15 eV at +3, +0.04 eV at +2, +0.06 eV at +1, +0.02 eV at 0, +0.05 eV at −1 and +0.19 eV at −2. In that cell they and the perfect crystal were last relaxed with four k-points in place of one, which by itself changed their energies by up to 0.03 eV. HSE06 wasn't run in that cell, and its energies at those charges are given the same changes. A still larger cell might move a level by up to as much again, either way. Any other charge takes the change of the nearest one that was repeated.", "As the Fermi level rises through the gap, the defect's charge seems to go from +3 to +2, then +1, then −1. (+3/+2) lies 0.25 eV above the valence-band top and 0.90 eV below the conduction-band bottom. (+2/+1) lies 0.75 eV above the valence-band top and 0.39 eV below the conduction-band bottom. (+1/−1) isn't settled: at a charge of 0, a further electron may well be held like the one before it, but this method can't show by how much. Whatever that state's energy, the charges +1 and −1 cross 1.11 eV above the valence-band top and 0.03 eV below the conduction-band bottom, so the donor level is at least that deep. The charge of −1 may not be stable at all, since the state at a charge of 0 may lie lower.", "Counting from the valence-band top, the study from r²SCAN+rVV10's energies, in HSE06's gap of 1.16 eV on r²SCAN's structure, has (+3/+2) at 0.29 eV; (+2/+1) at 0.68 eV; (+1/−1) unsettled at 1.03 eV. Not all of that study's levels are settled.", "At a charge of +3, with three unpaired electrons and 84% of the atoms' spin on one Mo, it has 6 Se at 2.69 Å and 1 In at 3.23 Å. At a charge of +2, with four unpaired electrons and 78% of the atoms' spin on one Mo, it has 6 Se at 2.69 to 2.78 Å and 1 In at 3.23 Å. At a charge of +1, with five unpaired electrons and 71% of the atoms' spin on one Mo, it has 6 Se at 2.74 to 2.82 Å and 1 In at 3.19 Å. At a charge of −1, with one unpaired electron and 69% of the atoms' spin on one Mo, it has 6 In at 2.71 Å and 2 Se at 3.00 Å.", "At a charge of −2 it can rearrange, but the best such structure that was found misses being stable by 0.27 eV where it comes nearest: it has 7 In at 2.69 to 2.88 Å and 2 Se at 2.96 to 3.03 Å, and one In atom has moved 1.7 Å towards it.", "The defect's own relaxation in HSE06 gained 0.03 eV at +4, 0.01 eV at +3, 0.02 eV at +2, 0.02 eV at +1, 0.27 eV at 0, 0.01 eV at −1, 0.01 eV at −2, 0.01 eV at −3 and 0.02 eV at −4.", "At a charge of +1 the defect can capture a hole from the valence-band top, which frees 0.75 eV. The atoms then move, by 2.8 amu^½ Å in mass-weighted distance, and give 0.17 eV to phonons, so the emission peaks at 0.58 eV. Of that relaxation, 0.07 eV is the correction for the cell's size, mostly for the ions' polarisation beyond it. The motion and its forces are only those within the cell. By the forces that set off that motion, the phonons' mean energy is 17 meV, and so the Huang–Rhys factor is 9.8. That makes the band 0.13 eV wide at half its height in the cold, and 0.23 eV at 300 K. The two states' parabolas cross 0.50 eV up, which is the classical barrier to capture without light. Any error in HSE06's gap passes into these energies. Stiff modes rule the phonons' mean energy, so the Huang–Rhys factor is a lower bound. This isn't the light of a transition within Mo's own d or f shells, which wasn't calculated. This hybrid's light, as it's calculated here, wasn't checked against measurement.", "Where Mo has a partly filled d or f shell, its levels are less sure, since its starting structures and spins come from semilocal functionals, and a hybrid too can misplace such a shell. That near the valence-band top, and at so high a charge, (+3/+2) may not lie in the gap at all, given the error of the correction for the cell's size.", "These further numbers aren't settled. By HSE06's own states, at +4, +3, +2, +1, 0, −1, −2, −3 and −4, (+1/0) lies 0.18 eV inside the conduction band."], "on DD-RSH-CAM": ["Our DFT code then relaxed the perfect cell and 16 of the defect's structures in DD-RSH-CAM, on the same lattice but without dispersion forces. The perfect cell's atoms moved by up to 0.01 Å, which gained 0.04 eV, and the defect's structures were given the same moves beforehand. The valence-band top and the gap of 1.45 eV are DD-RSH-CAM's by our DFT code for the crystal's own cell, whose atoms were relaxed likewise, but on a k-mesh and with its symmetry kept. That narrowed the gap by 0.03 eV. DD-RSH-CAM's share of exact exchange falls from 100% at short range to 14% at long range, which is the inverse of the crystal's electronic permittivity, and is half way between at 0.4 Å.", "At each structure's end our DFT code searched for a lower electronic state, with the net spin free. The atoms were held in that search, so it can miss a state that is lower only once they have moved. At a charge of +4 it found a state 1.52 eV lower, with a net moment of 2.0 μB, which isn't counted, since a carrier is in a band or a wide orbital there, which gains too much by exchange with itself in so small a cell.", "With r²SCAN+rVV10, VASP also relaxed the states that are stable or nearly so in a larger supercell, of 128 atoms whose images lie 16.1 Å apart, and corrected them likewise. That changed their energies by −0.15 eV at +3, +0.04 eV at +2, +0.06 eV at +1, +0.02 eV at 0, +0.05 eV at −1 and +0.19 eV at −2. In that cell they and the perfect crystal were last relaxed with four k-points in place of one, which by itself changed their energies by up to 0.03 eV. DD-RSH-CAM wasn't run in that cell, and its energies at those charges are given the same changes. A still larger cell might move a level by up to as much again, either way. Any other charge takes the change of the nearest one that was repeated.", "As the Fermi level rises through the gap, the defect's charge goes from +3 to +2, then +1, then 0. (+3/+2) lies 0.29 eV above the valence-band top and 1.15 eV below the conduction-band bottom. (+2/+1) lies 0.86 eV above the valence-band top and 0.58 eV below the conduction-band bottom. (+1/0) isn't settled: at a charge of 0, a further electron may well be held like the one before it, but this method can't show by how much. It isn't known whether the defect can turn negative.", "Counting from the valence-band top, the study from r²SCAN+rVV10's energies, in HSE06's gap of 1.2 eV, has (+3/+2) at 0.29 eV; (+2/+1) at 0.68 eV; (+1/−1) unsettled at 1.03 eV. That puts (+3/+2) 0.86 eV and (+2/+1) 0.47 eV below HSE06's conduction-band bottom. Not all of that study's levels are settled.", "At a charge of +3, with three unpaired electrons and 86% of the atoms' spin on one Mo, it has 6 Se at 2.69 Å and 1 In at 3.24 Å. At a charge of +2, with four unpaired electrons and 82% of the atoms' spin on one Mo, it has 6 Se at 2.69 to 2.83 Å and 1 In at 3.24 Å. At a charge of +1, with five unpaired electrons and 74% of the atoms' spin on one Mo, it has 6 Se at 2.76 to 2.85 Å and 1 In at 3.19 Å.", "At a charge of −2 it can rearrange, but the best such structure that was found misses being stable by 0.27 eV where it comes nearest: it has 7 In at 2.69 to 2.89 Å and 2 Se at 2.96 to 3.02 Å, and one In atom has moved 1.7 Å towards it.", "The defect's own relaxation in DD-RSH-CAM gained 0.03 eV at +4, 0.01 eV at +3, 0.04 eV at +2, 0.04 eV at +1, 0.29 eV at 0, 0.00 eV at −1, 0.02 eV at −2, 0.01 eV at −3 and 0.02 eV at −4.", "At a charge of +1 the defect can capture a hole from the valence-band top, which frees 0.86 eV. The atoms then move, by 3.2 amu^½ Å in mass-weighted distance, and give 0.22 eV to phonons, so the emission peaks at 0.65 eV. Of that relaxation, 0.08 eV is the correction for the cell's size, mostly for the ions' polarisation beyond it. The motion and its forces are only those within the cell. By the forces that set off that motion, the phonons' mean energy is 18 meV, and so the Huang–Rhys factor is 12. That makes the band 0.15 eV wide at half its height in the cold, and 0.25 eV at 300 K. The two states' parabolas cross 0.48 eV up, which is the classical barrier to capture without light. Any error in DD-RSH-CAM's gap passes into these energies. Stiff modes rule the phonons' mean energy, so the Huang–Rhys factor is a lower bound. This isn't the light of a transition within Mo's own d or f shells, which wasn't calculated. This hybrid's light, as it's calculated here, wasn't checked against measurement.", "Where Mo has a partly filled d or f shell, its levels are less sure, since its starting structures and spins come from semilocal functionals, and a hybrid too can misplace such a shell. That near the valence-band top, and at so high a charge, (+3/+2) may not lie in the gap at all, given the error of the correction for the cell's size.", "These further numbers aren't settled. By DD-RSH-CAM's own states, at +4, +3, +2, +1, 0, −1, −2, −3 and −4, (+1/0) lies 0.39 eV inside the conduction band."]}, "run_times": ["HSE06 single point, with a search for lower states, in our DFT code, 2 runs (48 to 49 atoms): 154 to 304 s each on 8 vCPUs (AMD EPYC).", "HSE06 relaxation, with a search for lower states, in our DFT code, 18 runs (48 to 49 atoms): 122 to 1,903 s each on 8 vCPUs (AMD EPYC, Intel Xeon).", "HSE06 band edges of the host in our DFT code (4 atoms): 7 s on 16 vCPUs (AMD EPYC).", "HSE06 relaxation of the host's own cell in our DFT code (4 atoms): 19 s on 8 vCPUs (Intel Xeon).", "HSE06 band edges of the host in our DFT code (4 atoms): 14 s on 8 vCPUs (Intel Xeon).", "DD-RSH-CAM single point, with a search for lower states, in our DFT code, 2 runs (48 to 49 atoms): 212 to 972 s each on 8 vCPUs (AMD EPYC, Intel Xeon).", "DD-RSH-CAM relaxation, with a search for lower states, in our DFT code, 17 runs (48 to 49 atoms): 170 to 3,035 s each on 8 vCPUs (AMD EPYC, Intel Xeon).", "DD-RSH-CAM band edges of the host in our DFT code (4 atoms): 10 s on 16 vCPUs (AMD EPYC).", "DD-RSH-CAM relaxation of the host's own cell in our DFT code (4 atoms): 23 s on 8 vCPUs (Intel Xeon).", "DD-RSH-CAM band edges of the host in our DFT code (4 atoms): 13 s on 8 vCPUs (AMD EPYC).", "HSE06 single point of a reference in our DFT code (1 atoms): 11 s on 8 vCPUs (AMD EPYC).", "r²SCAN+rVV10 single point, with a search for lower states, in our DFT code, 5 runs (48 to 49 atoms): 53 to 195 s each on 8 vCPUs (AMD EPYC, Intel Xeon).", "r²SCAN+rVV10 single point of a reference in our DFT code (1 atoms): 4 s on 8 vCPUs (AMD EPYC)."]}